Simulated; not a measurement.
{"formula": "C14H34CuN4O18S2", "space_group": "P-1", "property": "magnetic ground state among collinear orders", "method": {"name": "r²SCAN+rVV10", "program": "dft", "known_error": "On insulators without a U in our tests, it told rightly whether a magnet has a net moment or is an antiferromagnet in 124 of 135, missed measured ordered moments by 0.4 μB on average, and gave an order to 9 of 22 that really have none. Its competing phases and elements may have used any of our builds. Put on one zero, their energies agreed within 0.13 meV per atom in nine of ten, but about one magnetic run in fifty ended in another state."}, "notes": ["The moments are spins alone, and a site's is that within a sphere whose radius is about 0.4 of its atom's shortest bond.", "r²SCAN binds monovalent Cu in oxides too weakly against divalent Cu and the metal, by about 0.1 eV for each Cu atom in our test against measurement. So it makes Cu₂O unstable against CuO and Cu, though the real one is stable.", "Without a U, the gap in r²SCAN+rVV10 of a compound with moments on an open d shell can be several times too narrow."], "caution": "Some of these results are doubtful; see the notes after them.", "values": {"magnetic_order": "ferromagnetic", "kind_of_order_is_decided_in_this_method": false, "net_moment_μB_per_formula_unit": 1.0, "magnetisation_T": 0.018, "site_moments_μB": {"Cu": 0.75}}, "structure": {"cell": {"a": 6.647, "b": 8.076, "c": 12.057, "alpha": 84.6, "beta": 80.49, "gamma": 86.82}, "sites": [["N", "2i", 0.2599, 0.8743, 0.6757], ["N", "2i", 0.3211, 0.8048, 0.5028], ["H", "2i", -0.0129, 0.5551, 0.8341], ["H", "2i", 0.0316, 0.6952, 0.9773], ["H", "2i", 0.0692, 0.7098, 0.1034], ["H", "2i", 0.0954, 0.42, 0.5594], ["H", "2i", 0.1365, 0.2124, 0.7196], ["H", "2i", 0.1586, 0.3428, 0.3636], ["H", "2i", 0.2142, 0.5364, 0.8534], ["H", "2i", 0.2225, 0.9499, 0.1537], ["H", "2i", 0.2149, 0.1392, 0.1101], ["H", "2i", 0.252, 0.8697, 0.7619], ["H", "2i", 0.2641, 0.0514, 0.3203], ["H", "2i", 0.3636, 0.6255, 0.64], ["H", "2i", 0.3583, 0.729, 0.4364], ["H", "2i", 0.3988, 0.0481, 0.8601], ["H", "2i", 0.4131, 0.8669, 0.9162], ["H", "2i", 0.4024, 0.329, 0.9846], ["H", "2i", 0.4313, 0.3778, 0.1017], ["Cu", "1a", 0, 0, 0], ["C", "2i", 0.1423, 0.2927, 0.5431], ["C", "2i", 0.1647, 0.178, 0.6336], ["C", "2i", 0.1773, 0.2481, 0.4315], ["C", "2i", 0.2252, 0.0168, 0.6079], ["C", "2i", 0.2376, 0.087, 0.406], ["C", "2i", 0.2624, 0.972, 0.4965], ["C", "2i", 0.3183, 0.7506, 0.6106], ["O", "2i", -0.0092, 0.7597, 0.0451], ["O", "2i", 0.0949, 0.6134, 0.8579], ["O", "2i", 0.1286, 0.0416, 0.1312], ["O", "2i", 0.1729, 0.596, 0.2092], ["O", "2i", 0.3168, 0.9513, 0.8882], ["O", "2i", 0.4023, 0.8202, 0.1998], ["O", "2i", 0.3953, 0.2838, 0.0635], ["O", "2i", 0.4122, 0.5879, 0.3424], ["O", "2i", 0.4656, 0.4519, 0.8537], ["S", "2i", 0.3793, 0.6381, 0.2262]], "relaxed_in": "r²SCAN+rVV10", "starting_structure": "a measured one from the Crystallography Open Database"}, "ground_state": {"method": "r²SCAN+rVV10", "program": "dft", "energy_above_hull_meV_per_atom": 115}, "notes_on_the_results": {"notes": ["The lowest orders that were compared lie within 1 meV per magnetic atom of each other, so in this method the crystal would order only below about 10 K, if at all, unless other pairs of spins couple more strongly.", "Its volume ends 6% smaller than in the measured structure from which it began. The calculation leaves out thermal and zero-point expansion.", "The magnetic order is undecided, since the lowest states are too close to rank with confidence. One of them has opposed spins and no net moment, and the values are for another.", "This is the lowest state found from nine collinear starts. With the full k-points, and relaxed only where that promised a gain, the best other state, in which the share of Cu–Cu pairs that are opposed is none at 6.65 Å, none at 8.08 Å and all at 12.06 Å, lies within 0.1 meV per Cu of it."]}}